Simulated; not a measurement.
{"formula": "C12H8Cl2N2", "space_group": "P2_1/c", "property": "electric field gradients and quadrupole couplings", "method": {"name": "r²SCAN+rVV10", "program": "dft", "known_error": "In our tests on 74 crystals, 83 quadrupole couplings of various elements lay typically 10% from the measured ones, and within 25% four times in five, though small ones can be far off."}, "notes": ["The gradients are for atoms at rest. Vzz is the tensor's principal value of largest size. A coupling is the size of eQVzz/h, for the isotope's tabulated quadrupole moment Q (Stone, IAEA, INDC(NDS)-0833, 2021). A site's number counts its element's sites in the structure's order.", "Our tests had no ²H, and no ¹⁴N in a molecule. Where water or a CH₃, NH₃ or NH₄ group turns, a measured coupling is an average, and can be far smaller.", "The remaining notes are on the crystal's structure and ground state.", "In a crystal of molecules, the gap in r²SCAN+rVV10 was typically 35 to 45% narrower than by G₀W₀ in our tests."], "values": {"sites": {"C1": {"Vzz_1e21_V_per_m2": -2.45, "asymmetry": 0.61}, "C2": {"Vzz_1e21_V_per_m2": 3.2, "asymmetry": 0.12}, "C3": {"Vzz_1e21_V_per_m2": 2.52, "asymmetry": 0.25}, "C4": {"Vzz_1e21_V_per_m2": 3.05, "asymmetry": 0.07}, "C5": {"Vzz_1e21_V_per_m2": -3.59, "asymmetry": 0.64}, "C6": {"Vzz_1e21_V_per_m2": 2.87, "asymmetry": 0.27}, "H1": {"Vzz_1e21_V_per_m2": 2.84, "asymmetry": 0.05, "isotope": "2H", "quadrupole_coupling_size_MHz": 0.196, "highest_NQR_line_MHz": 0.149}, "H2": {"Vzz_1e21_V_per_m2": 2.86, "asymmetry": 0.04, "isotope": "2H", "quadrupole_coupling_size_MHz": 0.198, "highest_NQR_line_MHz": 0.15}, "H3": {"Vzz_1e21_V_per_m2": 2.87, "asymmetry": 0.05, "isotope": "2H", "quadrupole_coupling_size_MHz": 0.198, "highest_NQR_line_MHz": 0.151}, "H4": {"Vzz_1e21_V_per_m2": 2.85, "asymmetry": 0.07, "isotope": "2H", "quadrupole_coupling_size_MHz": 0.197, "highest_NQR_line_MHz": 0.151}, "N": {"Vzz_1e21_V_per_m2": -10.7, "asymmetry": 0.34, "isotope": "14N", "quadrupole_coupling_size_MHz": 5.27, "highest_NQR_line_MHz": 4.4}, "Cl": {"Vzz_1e21_V_per_m2": 34.6, "asymmetry": 0.11, "Vzz_axis": "towards a neighbouring C", "isotope": "35Cl", "quadrupole_coupling_size_MHz": 68.4, "highest_NQR_line_MHz": 34.3}}}, "structure": {"cell": {"a": 12.653, "b": 3.739, "c": 11.494, "beta": 105.97}, "sites": [["C", "4e", 0.1176, 0.0143, 0.4456], ["C", "4e", 0.1392, 0.1417, 0.3402], ["C", "4e", 0.2018, 0.6349, 0.0387], ["C", "4e", 0.2451, 0.1211, 0.328], ["C", "4e", 0.3059, 0.6544, 0.0231], ["C", "4e", 0.3292, 0.5303, 0.9186], ["H", "4e", 0.0731, 0.2593, 0.2698], ["H", "4e", 0.1837, 0.7341, 0.1195], ["H", "4e", 0.2633, 0.2235, 0.2474], ["H", "4e", 0.4116, 0.5516, 0.9088], ["N", "4e", 0.0081, 0.0459, 0.4505], ["Cl", "4e", 0.4124, 0.6627, 0.6373]], "relaxed_in": "r²SCAN+rVV10", "starting_structure": "a measured one from the Crystallography Open Database"}, "ground_state": {"method": "r²SCAN+rVV10", "program": "dft", "energy_above_hull_meV_per_atom": 391, "magnetic_order": "none"}, "notes_on_the_results": {"notes": ["Among the atoms of Cl, Vzz lies along 2 different directions.", "By Löwdin's projections, Cl's p orbital along the axis of Vzz holds 1.28 electrons, and the two across it 1.94 each on average. These counts move charge from anions to cations, so they compare only between sites with like neighbours, and to about 0.03 electron. In our tests such counts followed large changes of a gradient, but not always those of about 10%."]}, "run_times": {"this_property": ["r²SCAN+rVV10 single point with electric field gradients (48 atoms, 72 k-points): 11 s on 16 vCPUs (AMD EPYC).", "r²SCAN+rVV10 single point (48 atoms, 72 k-points): 20 s on 16 vCPUs (AMD EPYC).", "Together these used 8.3 vCPU-minutes."]}}